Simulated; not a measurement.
{"material": "amorphous SiO₂/largely crystalline HfO₂ with an oxide layer of 50% Ge and 50% Rb, at 3.6×10¹⁴ cations/cm²", "family": "thinner and thicker dipole layers between amorphous silica and largely crystalline hafnia", "design": {"dopant": "Rb", "codopant": "Ge", "share": 50, "cations": 4}, "added_cations_1e14_per_cm2": {"Ge": 1.81, "Rb": 1.81}, "method": "Learned potentials made this structure. NEP89 quenched the two films, and PET-MAD relaxed them, and then, with every mass set to 25 u, melted the middle of the stack at 5000 K, held it at 3200 K for 4.5 ps, cooled it to 1400 K in 9 ps and then to 100 K, and relaxed it. r²SCAN at 500 eV (PAW, Γ point, dipole correction) then relaxed it for up to 12 steps, towards 0.12 eV/Å. Atoms tagged 0 stayed where the potentials put them, and those tagged 2 moved as one body. The undoped stacks' and crystalline oxides' values were calculated beforehand in the DFT code, with the same PAW files. A threshold shift is the vacuum step of a blank, which is the same stack with a layer of HfO₂, less this stack's. The blank's layer has as many cations as this one. What HSE06 adds to the blank is taken from a blank with eight. No cell was tested for whether bonds still join the silica to the hafnia.", "check_against_measurements": "At this dose the method failed its check. With La, Al and Y, mean shifts from the blank were 0.165 V off, where predicting no shift gives 0.166, though the three came out in the measured order. From the stack with no layer, which wasn't the check's zero, they were 0.05 V off. The measured values were interpolated or scaled from other doses, and the other elements and quantities are unchecked at this one. No measured shift was compared for Ge. No measured shift was compared for Rb.", "limits": "There is no silicon channel, gate metal or fixed charge, and the layer was put at the interface by hand. The potentials have no explicit long-range electrostatics. PET-MAD's energies favour large dipoles more than r²SCAN's do, so it probably exaggerates differences between layers. The slab's free faces can set its gap. The melt's height is fixed by an assumed volume for each oxide, which the added thickness mostly repeats.", "note": "This is one small glass. Its step scatters from glass to glass by 0.6 to 1.2 V, depending on the layer, so only the mean of many is a prediction. A state's shares are as the DFT code divides it among the atoms, and another division would give other shares.", "zero_of_the_shifts": "The blank only adds HfO₂ to HfO₂, which should shift nothing, yet its vacuum step lies 0.21 ± 0.05 V from that of the stack with no layer, for an unknown cause. So the zero of these shifts is unsure by about that much, and those from the blank were mostly more negative than the measured ones.", "threshold_shift_of_all_cells_V": {"mean": -0.811, "standard_error": 0.086, "cells": 125, "mean_from_the_stack_with_no_layer": -0.596}, "r2SCAN": {"vacuum_step_hafnia_less_silica_eV": -1.268, "slab_gap_eV": 3.663, "highest_filled_state_shares": {"O": 0.93, "Si": 0.06, "Hf": 0.0, "Rb": 0.0, "Ge": 0.0}, "lowest_empty_state_shares": {"O": 0.44, "Si": 0.01, "Hf": 0.52, "Rb": 0.01, "Ge": 0.02}, "threshold_shift_V": -0.607, "largest_force_left_eV_per_angstrom": 0.582, "dopants": {"Ge": {"effective_coordination_number": 3.99, "oxygen_bond_angstrom": 1.746, "share_of_its_oxygens_on_Si": 0.62, "share_of_its_oxygens_on_Hf": 0.38}, "Rb": {"effective_coordination_number": 7.35, "oxygen_bond_angstrom": 3.038, "share_of_its_oxygens_on_Si": 0.8, "share_of_its_oxygens_on_Hf": 0.4}}, "Si_O_Si_bridges": 42, "oxygens_on_one_Si": 12, "O_O_bonds": 0}, "structure_from_the_learned_potentials": {"cell_angstrom": [10.5, 10.5, 28.0], "elements": "O Si Si Si O O O Si O O O Si Si O Si O Si Si Si O Si O O Si O O O Si Si O O O O O Si O O Si O O Si O O O O Si O O Si O O O O Si O Si O O O Si Si O O Si O O O O O O O O Hf O O Hf O O O O Hf O O Hf Hf O Hf O O O Hf O Hf O O O O O Hf O Hf O O O Hf O O Hf O O Hf Hf O O Hf O O O O Hf Hf O O O O Hf O Hf O O Hf O O O Hf O O O Hf O Hf O O Hf Rb O O O O Rb O Ge Ge", "tags": "111000111110010001101110010110011100010110000011001010110000011100100001212122111212211222111112212121112212111121222211221111222212112222221121111111111", "positions_angstrom": [[3.407, 3.031, 12.424], [3.82, 4.337, 11.462], [6.341, 7.464, 9.147], [1.159, 3.825, 5.962], [6.919, 7.622, 5.978], [6.469, 1.469, 6.199], [10.007, 4.214, 9.911], [8.733, 3.65, 10.772], [9.196, 0.207, 13.075], [7.628, 0.605, 11.098], [5.561, 8.696, 9.867], [8.874, 3.632, 6.287], [10.361, 4.846, 8.463], [1.237, 9.444, 14.97], [3.841, 4.795, 5.766], [1.033, 4.197, 7.549], [7.846, 0.888, 6.876], [7.112, 1.357, 9.758], [4.752, 10.093, 9.802], [4.77, 3.497, 5.367], [6.686, 5.741, 11.745], [10.145, 0.598, 10.442], [2.602, 8.501, 12.456], [8.081, 8.376, 6.861], [1.217, 0.791, 8.199], [7.996, 4.746, 11.67], [1.856, 8.238, 7.379], [1.668, 0.395, 15.545], [0.627, 10.367, 9.411], [8.982, 2.022, 6.581], [10.392, 9.069, 8.831], [5.346, 4.729, 11.797], [6.728, 6.64, 13.002], [3.52, 6.641, 14.194], [2.26, 1.358, 7.096], [3.602, 4.779, 7.365], [3.718, 9.927, 8.589], [9.133, 0.94, 11.667], [2.317, 4.683, 5.173], [7.598, 2.902, 9.844], [2.328, 2.069, 13.208], [7.567, 8.204, 8.421], [1.594, 2.268, 5.947], [10.159, 4.002, 5.336], [4.715, 6.122, 5.444], [6.066, 3.047, 6.25], [2.77, 5.583, 11.757], [5.541, 1.0, 9.636], [0.318, 7.854, 7.855], [0.245, 6.421, 8.629], [1.776, 9.678, 10.297], [8.157, 9.908, 6.32], [1.952, 0.752, 12.322], [4.162, 3.597, 8.307], [9.297, 2.546, 11.805], [4.063, 6.785, 15.697], [7.372, 3.883, 5.726], [3.384, 2.216, 7.908], [7.768, 0.681, 8.462], [3.17, 9.232, 7.213], [5.41, 7.195, 6.454], [3.836, 3.925, 9.871], [6.717, 6.415, 10.263], [2.559, 9.899, 11.663], [5.585, 6.609, 7.969], [2.811, 0.039, 6.32], [4.096, 10.243, 11.276], [9.612, 7.793, 6.734], [8.996, 4.578, 7.61], [4.389, 8.449, 6.522], [5.712, 3.369, 7.822], [4.895, 8.159, 15.974], [4.408, 0.021, 22.398], [2.162, 3.782, 17.067], [5.881, 0.022, 21.013], [3.248, 10.394, 18.65], [3.116, 8.779, 22.77], [8.401, 7.02, 20.819], [7.489, 3.534, 17.135], [7.27, 8.828, 19.183], [8.528, 0.523, 14.974], [8.404, 3.521, 20.82], [9.77, 8.766, 18.686], [4.408, 3.522, 22.401], [6.993, 5.274, 21.304], [4.592, 8.51, 18.673], [0.9, 5.32, 17.207], [5.876, 7.023, 21.011], [0.309, 1.771, 22.821], [0.309, 8.773, 22.823], [6.36, 1.689, 17.198], [9.809, 5.169, 18.513], [8.717, 3.42, 18.762], [2.554, 1.758, 19.168], [2.084, 8.757, 19.174], [3.155, 0.022, 20.812], [5.556, 8.77, 22.826], [0.724, 6.804, 13.6], [9.66, 3.521, 22.401], [7.151, 6.992, 17.345], [1.742, 5.276, 21.299], [10.296, 7.022, 16.729], [6.641, 1.142, 15.247], [1.938, 5.37, 19.125], [1.746, 1.774, 21.298], [0.624, 7.025, 21.008], [7.768, 10.467, 17.117], [6.996, 1.772, 21.306], [2.304, 0.144, 16.974], [7.242, 1.757, 19.132], [6.125, 8.866, 17.455], [8.739, 7.065, 18.617], [5.88, 3.523, 21.014], [5.066, 5.552, 15.976], [1.745, 8.774, 21.296], [0.63, 0.023, 21.007], [0.307, 5.273, 22.823], [5.554, 5.273, 22.827], [8.79, 2.508, 14.574], [3.266, 3.6, 18.624], [9.658, 7.022, 22.4], [8.406, 0.016, 20.82], [10.403, 4.336, 15.809], [8.769, 8.998, 15.026], [4.993, 3.141, 17.652], [8.864, 10.494, 18.82], [3.153, 3.524, 20.817], [9.663, 0.02, 22.4], [8.367, 5.274, 22.774], [8.369, 1.774, 22.775], [10.419, 7.998, 15.024], [3.113, 5.278, 22.77], [5.08, 0.242, 17.719], [7.341, 5.208, 19.233], [6.994, 8.772, 21.304], [3.149, 7.031, 20.814], [0.628, 3.524, 21.008], [3.117, 1.775, 22.769], [4.405, 7.024, 22.399], [5.557, 1.772, 22.826], [3.222, 7.073, 18.77], [9.798, 1.772, 18.583], [8.367, 8.771, 22.777], [6.092, 5.05, 17.609], [5.925, 9.07, 13.271], [0.208, 1.228, 15.593], [2.74, 6.685, 16.762], [2.699, 1.324, 14.636], [1.063, 3.032, 13.535], [6.453, 3.828, 14.182], [4.51, 5.438, 18.774], [10.424, 2.916, 14.861], [2.329, 6.826, 12.944]]}, "structure_after_r2SCAN": {"cell_angstrom": [10.5, 10.5, 28.0], "elements": "O Si Si Si O O O Si O O O Si Si O Si O Si Si Si O Si O O Si O O O Si Si O O O O O Si O O Si O O Si O O O O Si O O Si O O O O Si O Si O O O Si Si O O Si O O O O O O O O Hf O O Hf O O O O Hf O O Hf Hf O Hf O O O Hf O Hf O O O O O Hf O Hf O O O Hf O O Hf O O Hf Hf O O Hf O O O O Hf Hf O O O O Hf O Hf O O Hf O O O Hf O O O Hf O Hf O O Hf Rb O O O O Rb O Ge Ge", "tags": "111000111110010001101110010110011100010110000011001010110000011100100001212122111212211222111112212121112212111121222211221111222212112222221121111111111", "positions_angstrom": [[3.801, 2.803, 12.274], [4.217, 4.193, 11.491], [6.351, 7.444, 9.145], [1.159, 3.825, 5.962], [6.919, 7.622, 5.978], [6.469, 1.469, 6.199], [10.132, 4.092, 9.871], [8.853, 3.612, 10.758], [9.413, 0.075, 12.951], [7.686, 0.59, 11.11], [5.569, 8.675, 9.858], [8.874, 3.632, 6.287], [10.361, 4.846, 8.463], [2.548, 9.189, 15.189], [3.841, 4.795, 5.766], [1.033, 4.197, 7.549], [7.846, 0.888, 6.876], [7.143, 1.345, 9.775], [4.772, 10.076, 9.792], [4.77, 3.497, 5.367], [6.9, 5.726, 11.721], [10.166, 0.716, 10.343], [2.792, 8.351, 12.445], [8.081, 8.376, 6.861], [1.217, 0.791, 8.199], [8.292, 4.859, 11.566], [1.856, 8.238, 7.379], [3.005, 0.172, 15.64], [0.657, 10.362, 9.421], [8.982, 2.022, 6.581], [10.392, 9.069, 8.831], [5.756, 4.512, 11.833], [6.969, 6.665, 12.944], [4.436, 6.86, 14.251], [2.26, 1.358, 7.096], [3.602, 4.779, 7.365], [3.718, 9.927, 8.589], [9.21, 0.922, 11.626], [2.317, 4.683, 5.173], [7.666, 2.882, 9.887], [2.956, 1.882, 13.318], [7.567, 8.204, 8.421], [1.594, 2.268, 5.947], [10.159, 4.002, 5.336], [4.715, 6.122, 5.444], [6.066, 3.047, 6.25], [3.317, 5.493, 11.958], [5.573, 0.985, 9.656], [0.318, 7.854, 7.855], [0.245, 6.421, 8.629], [1.735, 9.717, 10.439], [8.157, 9.908, 6.32], [2.139, 0.632, 12.6], [4.162, 3.597, 8.307], [9.317, 2.533, 11.889], [5.196, 6.787, 15.7], [7.372, 3.883, 5.726], [3.384, 2.216, 7.908], [7.768, 0.681, 8.462], [3.17, 9.232, 7.213], [5.41, 7.195, 6.454], [4.021, 3.945, 9.884], [6.728, 6.374, 10.239], [2.646, 9.816, 11.755], [5.585, 6.609, 7.969], [2.811, 0.039, 6.32], [4.137, 10.221, 11.268], [9.612, 7.793, 6.734], [8.996, 4.578, 7.61], [4.389, 8.449, 6.522], [5.712, 3.369, 7.822], [6.081, 8.127, 16.032], [5.822, -0.055, 22.432], [3.457, 3.765, 17.065], [7.294, -0.054, 21.047], [4.61, 10.312, 18.72], [4.529, 8.703, 22.804], [9.814, 6.944, 20.853], [8.682, 3.497, 17.139], [8.612, 8.741, 19.197], [9.319, 0.277, 14.931], [9.818, 3.445, 20.854], [11.079, 8.741, 18.619], [5.822, 3.446, 22.435], [8.406, 5.198, 21.339], [5.939, 8.396, 18.735], [2.143, 5.201, 17.447], [7.289, 6.947, 21.045], [1.723, 1.695, 22.855], [1.722, 8.697, 22.858], [7.593, 1.656, 17.283], [11.165, 5.165, 18.876], [10.071, 3.396, 18.686], [3.86, 1.675, 19.189], [3.429, 8.685, 19.21], [4.569, -0.054, 20.846], [6.97, 8.694, 22.86], [1.653, 6.516, 14.072], [11.074, 3.445, 22.435], [8.404, 6.925, 17.356], [3.156, 5.2, 21.333], [11.373, 6.767, 16.931], [7.524, 0.972, 15.335], [3.278, 5.277, 19.177], [3.159, 1.698, 21.332], [2.038, 6.949, 21.042], [8.994, 10.402, 17.104], [8.409, 1.696, 21.34], [3.92, 0.042, 16.921], [8.598, 1.708, 19.141], [7.414, 8.788, 17.481], [10.03, 7.011, 18.675], [7.294, 3.447, 21.048], [6.206, 5.541, 15.963], [3.158, 8.698, 21.331], [2.043, -0.053, 21.042], [1.72, 5.197, 22.858], [6.967, 5.197, 22.861], [9.971, 2.14, 14.973], [4.557, 3.516, 18.641], [11.072, 6.946, 22.435], [9.82, -0.06, 20.854], [11.301, 3.742, 16.776], [9.952, 8.857, 15.081], [6.223, 3.074, 17.655], [10.15, 10.455, 18.812], [4.567, 3.448, 20.851], [11.077, -0.056, 22.434], [9.78, 5.198, 22.808], [9.783, 1.698, 22.81], [11.581, 7.913, 15.347], [4.527, 5.202, 22.804], [6.465, 0.174, 17.982], [8.634, 5.132, 19.219], [8.407, 8.696, 21.338], [4.562, 6.955, 20.849], [2.041, 3.448, 21.042], [4.53, 1.699, 22.804], [5.819, 6.948, 22.433], [6.97, 1.696, 22.861], [4.56, 7.009, 18.798], [11.12, 1.696, 18.668], [9.78, 8.695, 22.811], [7.361, 5.043, 17.588], [6.295, 9.218, 13.214], [1.568, 0.916, 15.96], [3.918, 6.65, 16.834], [3.791, 1.049, 14.471], [1.998, 2.955, 14.107], [7.745, 3.843, 14.175], [5.811, 5.36, 18.788], [11.551, 2.55, 15.526], [3.094, 6.763, 13.149]]}, "run_times": ["melt and quench of 2 cells with the learned potential PET-MAD, 64 runs (153 atoms): 1,929 to 5,661 s each on 4 vCPUs (AMD EPYC, Intel Xeon).", "r²SCAN relaxation, 128 runs (153 atoms): 96 to 841 s each on 16 vCPUs (AMD EPYC, Intel Xeon).", "HSE06 single point, 4 runs (153 atoms): 446 to 728 s each on 16 vCPUs (AMD EPYC, Intel Xeon)."]}